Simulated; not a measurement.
{"formula": "C7H6CuIN4", "space_group": "C2", "property": "Seebeck coefficient against doping and temperature", "of": {"carriers": "holes"}, "method": {"name": "Boltzmann equation at a constant relaxation time, on HSE06's bands with spin–orbit coupling, as our own script fitted them to its levels and r²SCAN's", "program": "The DFT code and BoltzTraP2 26.3.1", "known_error": "In our only tests with gaps over 1 eV in r²SCAN, on three oxides and TiCoSb, whose gaps reach 2.2 eV, it fell short of all 14 measured coefficients, typically by a third. Our checks add no k-points between the lines that a note describes, so a value can occasionally be off by several times what they show, above all where many bands cross near an edge, as in a supercell."}, "notes": ["Each mass is that of one parabolic band with as many holes and the same conductivity or Seebeck coefficient.", "While one sign of carrier conducts, the coefficient depends on how the relaxation time changes with energy, and not on its length. The second set of values has scattering in proportion to the density of states, which in doped crystals missed measurements by more, nearly always falling short, and sometimes had the wrong sign.", "The highest power factor is sought among the dopings of 10¹⁷ to 10²¹ per cm³ that give the coefficient the carriers' own sign, and leave the Fermi level within 0.5 eV of the gap.", "Doping only moves the Fermi level in the static crystal's bands, which is crude at 10²¹ per cm³. Phonon drag and polarons are left out, and whether the crystal can be so doped or so heated isn't calculated.", "The remaining notes are on the crystal's structure and ground state.", "r²SCAN binds monovalent Cu in halides too weakly against divalent Cu and the metal, by 0.3 to 0.5 eV for each Cu atom in our tests against measurement. So it makes the real CuCl, CuBr and CuI unstable, and halides with less Cu too stable.", "r²SCAN+rVV10 puts Cu's and Ag's filled d levels too high, so such a compound's gap is typically 0.6 to 1.1 eV too narrow, and can close."], "caution": "Some of these results are doubtful; see the notes after them.", "values": {"net_doping_per_cm3": [1e+18, 1e+19, 1e+20, 1e+21], "seebeck_coefficient_microvolt_per_K": {"300 K": [676, 477, 279, 88], "600 K": [734, 535, 337, 139], "900 K": [770, 571, 373, 176]}, "seebeck_coefficient_with_scattering_by_density_of_states_microvolt_per_K": {"300 K": [646, 447, 248, 53], "600 K": [713, 515, 317, 123], "900 K": [768, 570, 372, 182]}, "seebeck_coefficient_by_axis_microvolt_per_K": {"best conducting": {"300 K": [693, 494, 296, 103], "600 K": [746, 548, 349, 150], "900 K": [781, 582, 384, 186]}, "second": {"300 K": [645, 446, 247, 44], "600 K": [700, 501, 302, 100], "900 K": [732, 533, 334, 132]}, "third": {"300 K": [null, null, null, null], "600 K": [null, null, null, null], "900 K": [null, null, null, null]}}, "conductivity_over_relaxation_time_1e18_per_ohm_m_s": {"300 K": [0.0035, 0.035, 0.34, 2.4], "600 K": [0.0019, 0.019, 0.19, 1.5], "900 K": [0.0013, 0.013, 0.13, 1.1]}, "conductivity_over_relaxation_time_by_axis_1e18_per_ohm_m_s": {"best conducting": {"300 K": [0.0069, 0.068, 0.67, 5.4], "600 K": [0.0043, 0.043, 0.42, 3.5], "900 K": [0.0031, 0.031, 0.3, 2.7]}, "second": {"300 K": [0.0037, 0.037, 0.35, 1.9], "600 K": [0.0016, 0.016, 0.15, 1.0], "900 K": [0.0009, 0.009, 0.087, 0.67]}, "third": {"300 K": [null, null, null, null], "600 K": [null, null, null, null], "900 K": [null, null, null, null]}}, "fermi_level_below_the_valence_band_top_eV": {"300 K": [-0.16, -0.1, -0.04, 0.04], "600 K": [-0.37, -0.25, -0.13, 0.01], "900 K": [-0.59, -0.41, -0.23, -0.04]}, "conductivity_mass_in_electron_masses": {"300 K": [8.0, 8.0, 8.3, 12], "600 K": [14, 14, 15, 18], "900 K": [21, 21, 22, 25]}, "seebeck_mass_in_electron_masses": {"300 K": [4.1, 4.1, 4.0, 3.1], "600 K": [3.2, 3.2, 3.2, 2.7], "900 K": [2.8, 2.8, 2.8, 2.6]}, "highest_power_factor_over_relaxation_time_1e10_W_per_m_K2_s": {"300 K": 3.3, "600 K": 3.4, "900 K": 3.5}, "doping_at_that_power_factor_per_cm3": {"300 K": 3e+20, "600 K": 5e+20, "900 K": 8e+20}, "seebeck_coefficient_at_that_power_factor_microvolt_per_K": {"300 K": 188, "600 K": 198, "900 K": 195}, "gap_of_these_bands_eV": 2.79}, "structure": {"cell": {"a": 20.887, "b": 6.067, "c": 7.303, "beta": 102.88}, "sites": [["Cu", "2a", 0, 0.003, 0], ["Cu", "2b", 0, 0.0844, 0.5], ["C", "4c", 0.0914, 0.4257, 0.4123], ["C", "4c", 0.0981, 0.3479, 0.1276], ["C", "4c", 0.1641, 0.8518, 0.3756], ["C", "4c", 0.1664, 0.6623, 0.2712], ["C", "4c", 0.2105, 0.013, 0.3671], ["C", "4c", 0.2446, 0.4789, 0.7446], ["C", "4c", 0.2472, 0.2813, 0.8425], ["N", "4c", 0.0542, 0.253, 0.3587], ["N", "4c", 0.0581, 0.2051, 0.1765], ["N", "4c", 0.1203, 0.4902, 0.2714], ["N", "4c", 0.2092, 0.623, 0.1657], ["H", "4c", 0.0978, 0.5074, 0.5465], ["H", "4c", 0.1109, 0.3575, -0.007], ["H", "4c", 0.1268, 0.8747, 0.4561], ["H", "4c", 0.2107, 0.1649, 0.4454], ["H", "4c", 0.2086, 0.6034, 0.7584], ["H", "4c", 0.2133, 0.2481, 0.932], ["I", "4c", 0.0655, 0.8283, 0.7791]], "relaxed_in": "r²SCAN+rVV10", "starting_structure": "a measured one from the Crystallography Open Database"}, "ground_state": {"method": "r²SCAN+rVV10", "program": "dft", "energy_above_hull_meV_per_atom": 243, "magnetic_order": "none"}, "notes_on_the_results": {"notes": ["The holes are so heavy that they may hop rather than move in bands, which the calculation assumes.", "The bands are r²SCAN's, corrected by a fit to HSE06's own levels at 34 k-points. Near the edges the fit misses a point that is left out of it by about 6 meV, on average.", "The bands have a gap of 2.79 eV, against a gap of 1.63 eV in r²SCAN with spin–orbit coupling.", "Within 0.3 eV of their top, the valence bands have maxima at Γ (one valley), at a point near k = (0, 0, 0.15) (one valley, in one spin–orbit branch, 0.13 eV lower), at Γ (one valley, in one spin–orbit branch, 0.15 eV lower) and at the zone-boundary point k = (1, 0, −0.5) (one valley, in one spin–orbit branch, 0.29 eV lower). Here k is in the reciprocal axes of the conventional cell. Valleys with a barrier of under 15 meV between them count as one. Where the coupling parts the spins, a valley that is named for a point may lie beside it. Where two bands cross, the interpolation can make the crossing look like a valley.", "The sums count the calculated bands' states within 1.2 eV of the band edges, with BoltzTraP2's limit on the Fermi function's argument (fd._FD_XMAX) set to 60. For the second set, our script finds the mean squared velocity at each energy in bins of 0.005 meV, on up to eight randomly shifted k-meshes.", "BoltzTraP2 interpolated the bands from 427 k-points that symmetry leaves distinct, and misses further points near the edges by about 2 meV. The crystal's lattice planes lie up to 10.2 Å apart, so each k-point near a band edge was put on a line of 16 across the zone, at right angles to those planes. As a check, the sums were repeated with lines of half as many, and with a Fourier series that is smoother from one line to the next, each time with other random shifts. That changes the given tables of Seebeck coefficients and conductivities by 2% or less, with a coefficient's size taken as at least 86 μV/K and at most 500. The values along an axis are null wherever it conducts under 2% as well as the best, since the fit's errors of a few meV can exceed the bands' own dispersion along it.", "The values without an axis are for grains of all orientations side by side. In so low a symmetry the axes are the conductivity's principal ones, which are found anew at each doping and temperature. It can conduct under 5% as well along the third as it does at best, so the coefficient there is of little use."]}, "run_times": {"this_property": ["r²SCAN single point (38 atoms, 24 k-points): 19 s on 4 vCPUs (AMD EPYC).", "r²SCAN single point (38 atoms, 100 k-points): 24 s on 16 vCPUs (AMD EPYC).", "r²SCAN single point with band energies, 2 runs (38 atoms, 24 k-points): 18 s (bands at 41 k-points) and 26 s (bands at 56 k-points) on 16 vCPUs (AMD EPYC).", "r²SCAN+SOC single point with band energies, 4 runs (38 atoms, 24 k-points): from 31 s (bands at 4 k-points) to 2.3 min (bands at 47 k-points) on 16 vCPUs (Intel Xeon), summing to 4.8 min.", "Gaussian-process model of a hybrid's correction to the bands, 3 runs: 1 to 2 s each on 4 vCPUs, summing to 5 s.", "HSE06+SOC single point with band energies, 3 runs (38 atoms, 9 k-points, light settings): from 2.6 min (bands at 9 k-points) to 3.7 min (bands at 12 k-points) on 32 vCPUs (Intel Xeon), summing to 9.4 min.", "r²SCAN+SOC single point with band energies, 5 runs (38 atoms, 24 k-points): from 1.7 min to 4.3 min (both of those: bands at 72 k-points) on 16 vCPUs (Intel Xeon), summing to 13 min.", "BoltzTraP2, band interpolation and Boltzmann transport, 3 runs (38 atoms, 24 bands): from 25 s (219 irreducible k-points) to 37 s (427 irreducible k-points) on 4 vCPUs (AMD EPYC), summing to 94 s.", "BoltzTraP2, band interpolation and search for valleys (38 atoms, 24 bands, 74 irreducible k-points): 4 s on 4 vCPUs (AMD EPYC).", "Together these used 10 vCPU-hours."]}}